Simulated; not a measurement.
{"reaction": "MgCpF → MgCp + F", "what": "Loss of F from (cyclopentadienyl)fluoromagnesium as a radical, in the gas", "ligands": {"Cp": "cyclopentadienyl"}, "about": "Each species is calculated as one uncharged molecule in vacuum, in its lowest form found, whatever its form in a real solid, liquid or vapour. Molecules are chosen to fill series, and some have never been made.", "series": ["Loss of X from MgCpX as a radical, in the gas", "Loss of F from MgFZ as a radical, in the gas"], "method": {"program": "The DFT code, in Gaussian basis sets, with all electrons and scalar relativity (X2C).", "structures": "Shapes, conformers and spins were searched with the learned potential OrbMol-v2. The lowest few of each spin were then relaxed in PBE0-D3(BJ), which also gave the harmonic vibrations. That used x2c-TZVPPall on C and H, and the energies' basis on other atoms.", "energies": "Single points on those structures, each with a search for lower electronic states, in x2c-TZVPPall (quadruple zeta from K on) with added diffuse functions, and with no counterpoise correction. Open shells are unrestricted, and so is a singlet where that lowers it. Each species has the spin that is lowest in ωB97M-V, which is the main method. ωB97M(2) is a double hybrid.", "CCSD(T)": "On restricted Hartree–Fock orbitals, in x2c-TZVPPall, plus MP2's change on going to x2c-QZVPPall with added diffuse functions. Hf to Hg instead have cc-pwCVTZ-PP and cc-pwCVQZ-PP, with core potentials. The valence is correlated, with any shells just under it, and the rest is frozen. It isn't extrapolated to a complete basis.", "thermal_terms": "An ideal gas at 1 bar, of rigid rotors with PBE0-D3(BJ)'s unscaled harmonic vibrations. The entropy of modes under about 100 cm⁻¹ is damped by Grimme's formula. Only one conformer counts, so entropies and free energies of floppy molecules are rough. All the methods share these terms, and the spin–orbit shift.", "charges_and_bond_orders": "Intrinsic charges and spin populations come from the DFT code's own form of intrinsic atomic orbitals, and bond orders are Wiberg–Mayer indices in similar orbitals.", "spin_orbit_coupling": "Only degenerate radicals' first-order lowering is counted, from their PBE0 orbitals, or for a free atom from the DFT code's built-in PBE atom."}, "check_against_measurements": "This reaction counts as unchecked, as the check had too few cases like it. On 36 measured main-group bond enthalpies (nearly all to H, halogens or alkyls, and none of them to Ga or In), ωB97M-V is off by a mean of 10 kJ/mol (3.1%), and passes the marks that were set beforehand.", "check_of_the_search": "Of 139 random reactions that were searched again, with 2.5 times the effort and other random starts, 0 of 263 species and 2 of 32 saddles came out over 4 kJ/mol lower. The largest fall in a barrier was 41 kJ/mol (13%). The reaction enthalpies moved by a mean of 0.1 kJ/mol (0.04%). That leaves out 1 whose repeat hadn't ended.", "products_less_reactants": {"enthalpy_at_298_K_kJ_per_mol": {"ωB97M-V": 594.7, "PBE0-D3(BJ)": 567.1, "r²SCAN-D4": 579.6, "ωB97M(2)": 574.4, "CCSD(T)": 590.4}, "agreement": "The 5 values agree on its sign. They span 28 kJ/mol, or 5% of ωB97M-V's.", "its_parts_kJ_per_mol": {"ωB97M-V electronic energy": 599.9, "spin–orbit shift": -1.7, "PBE0-D3(BJ) zero-point energy": -6.1, "heating to 298 K": 2.6}, "PBE0-D3(BJ)_entropy_at_298_K_J_per_mol_K": 130, "ωB97M-V_Gibbs_energy_at_1_bar_kJ_per_mol": {"298 K": 556, "500 K": 529, "700 K": 502}, "D3(BJ)_dispersion's_part_of_PBE0's_value_kJ_per_mol": 1.9}, "the_broken_bond_in_PBE0-D3(BJ)": {"ligand": "F", "distances_Å": {"Mg–F": 1.758}, "bond_order": 0.26, "relaxed_force_constant_N_per_m": 320, "ligand's_intrinsic_charge_e": -0.89, "ligand's_Bader_charge_e": -0.9, "electronic_energy_to_part_the_unrelaxed_fragments_kJ_per_mol": 574, "their_relaxation_afterwards_kJ_per_mol": {"the rest": -2, "the ligand": 0}}, "ceilings_on_the_rate": {"method": "A rough ceiling, as no path was searched: the equilibrium constant, times the rate at which the two products would rejoin if every collision of hard spheres 5 Å across did so, and at most kT/h. A barrier to rejoining, a change of spin or the need to line up makes the real rate lower, perhaps by powers of ten. It's the forward rate alone, in the high-pressure limit, so a small molecule at a reactor's pressure can be far slower, and a surface far faster. The rates aren't checked against measurements, and an error of 10 kJ/mol changes one 8-fold at 300 °C. The methods share their entropies, whose error can be tenfold too, and isn't in the spread.", "200 °C": {"log10_of_the_rate_per_s": {"ωB97M-V": -48.8, "PBE0-D3(BJ)": -45.8, "r²SCAN-D4": -47.1, "ωB97M(2)": -46.6, "CCSD(T)": -48.3}, "spread_across_methods_in_powers_of_ten": 3.1, "in_ωB97M-V": {"set_by": "the products' parting", "ΔH_kJ_per_mol": 595, "log10_of_the_prefactor_of_exp(−ΔH/RT)_per_s": 16.9}}, "300 °C": {"log10_of_the_rate_per_s": {"ωB97M-V": -37.4, "PBE0-D3(BJ)": -34.8, "r²SCAN-D4": -36.0, "ωB97M(2)": -35.5, "CCSD(T)": -37.0}, "spread_across_methods_in_powers_of_ten": 2.5, "in_ωB97M-V": {"set_by": "the products' parting", "ΔH_kJ_per_mol": 595, "log10_of_the_prefactor_of_exp(−ΔH/RT)_per_s": 16.9}}, "400 °C": {"log10_of_the_rate_per_s": {"ωB97M-V": -29.3, "PBE0-D3(BJ)": -27.2, "r²SCAN-D4": -28.1, "ωB97M(2)": -27.7, "CCSD(T)": -29.0}, "spread_across_methods_in_powers_of_ten": 2.1, "in_ωB97M-V": {"set_by": "the products' parting", "ΔH_kJ_per_mol": 595, "log10_of_the_prefactor_of_exp(−ΔH/RT)_per_s": 16.9}}}, "species": [{"species": "MgCpF", "name": "(cyclopentadienyl)fluoromagnesium", "formula": "C5H5FMg", "spin": "singlet", "starts_relaxed": {"by the learned potential": 24, "by DFT, until clearly higher": 1}, "in_PBE0-D3(BJ)": {"bonds_to_the_centre": [{"ligand": "Cp", "count": 1, "binds": "by 5 of its 5 possible donor atoms", "distances_Å": {"Mg–C": [2.294, 2.294, 2.295, 2.295, 2.296]}, "sum_of_those_bonds'_orders": 0.29, "ligand's_intrinsic_charge_e": -0.9}, {"ligand": "F", "count": 1, "distances_Å": {"Mg–F": 1.758}, "bond_order": 0.26, "relaxed_force_constant_N_per_m": 320, "ligand's_intrinsic_charge_e": -0.89}], "angles_degrees": {"Cp–Mg–F": [180]}, "centre's_charge_e": {"intrinsic": 1.79, "Bader": 1.73}, "dipole_moment_D": 2.72, "highest_filled_level_eV": -7.26, "orbital_gap_eV": 6.51, "zero_point_energy_kJ_per_mol": 225.6, "entropy_at_298_K_J_per_mol_K": 324, "strongest_harmonic_infrared_bands_[cm⁻¹,km/mol]": [[117, 71], [276, 12], [745, 40], [814, 324], [1033, 55]], "atoms_Å": "Mg 0.000 0.000 0.000; C 2.041 1.051 0.027; C 2.090 -0.022 0.949; C 1.925 -1.228 0.226; C 1.774 -0.900 -1.143; C 1.846 0.508 -1.266; H 2.157 2.098 0.265; H 2.250 0.063 2.014; H 1.937 -2.224 0.643; H 1.649 -1.603 -1.954; H 1.787 1.069 -2.187; F -1.741 0.110 0.219"}}, {"species": "MgCp", "name": "(cyclopentadienyl)magnesium", "formula": "C5H5Mg", "spin": "doublet", "⟨S²⟩_in_ωB97M-V": 0.75, "starts_relaxed": {"by the learned potential": 24, "by DFT, until clearly higher": 1}, "in_PBE0-D3(BJ)": {"bonds_to_the_centre": [{"ligand": "Cp", "count": 1, "binds": "by 5 of its 5 possible donor atoms", "distances_Å": {"Mg–C": [2.349, 2.349, 2.351, 2.352, 2.353]}, "sum_of_those_bonds'_orders": 0.27, "ligand's_intrinsic_charge_e": -0.94}], "centre's_charge_e": {"intrinsic": 0.94, "Bader": 0.89}, "centre's_intrinsic_spin_population": 0.94, "dipole_moment_D": 0.46, "highest_filled_level_eV": -4.89, "orbital_gap_eV": 2.96, "zero_point_energy_kJ_per_mol": 219.4, "entropy_at_298_K_J_per_mol_K": 295, "strongest_harmonic_infrared_bands_[cm⁻¹,km/mol]": [[383, 48], [802, 247], [1033, 30], [1156, 8], [1470, 5]], "atoms_Å": "Mg 0.000 0.000 0.000; C -0.815 2.184 -0.316; C 0.221 2.251 0.643; C 1.426 1.867 0.013; C 1.135 1.562 -1.337; C -0.250 1.758 -1.540; H -1.852 2.436 -0.150; H 0.114 2.563 1.672; H 2.402 1.834 0.474; H 1.850 1.255 -2.087; H -0.779 1.628 -2.472"}}, {"species": "F", "name": "fluorine atom", "formula": "F", "smiles": "[F]", "spin": "doublet", "⟨S²⟩_in_ωB97M-V": 0.752}], "run_times": ["search over shapes, conformers and spins, with the learned potential OrbMol-v2, 2 runs (11 to 12 atoms): 19 to 28 s each on 4 vCPUs (AMD EPYC).", "PBE0-D3(BJ) relaxations and vibrations, in the DFT code, 3 runs (1 to 12 atoms): 4 to 46 s each on 4 vCPUs (AMD EPYC).", "single points in four functionals, with PBE0's charges and bond orders, in the DFT code, 3 runs (1 to 12 atoms): 3 to 67 s each on 4 vCPUs (AMD EPYC).", "CCSD(T) in a triple-zeta basis, and MP2 in a quadruple-zeta one, in the DFT code, 2 runs (11 to 12 atoms): 36 to 84 s each on 16 vCPUs (AMD EPYC).", "CCSD(T) in a triple-zeta basis, and MP2 in a quadruple-zeta one, in the DFT code (1 atoms): 4 s on 4 vCPUs (AMD EPYC).", "PBE0-D3(BJ) single points of the two unrelaxed fragments, in the DFT code (11 atoms): 7 s on 4 vCPUs (AMD EPYC)."]}